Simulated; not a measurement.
{"formula": "LaCu2Ga2", "space_group": "I4/mmm", "property": "Bader charges", "method": {"name": "r²SCAN, with Bader's analysis of the density", "program": "our DFT code", "known_error": "In our tests on over 100 crystals, our DFT code's and VASP's mean charges of an element differed by 0.01 e in the median, and by about 0.3 e at most, in perchlorates, where our DFT code's match a calculation with all the electrons."}, "notes": ["A Bader charge is not an oxidation state: in a salt it's usually smaller, and in an alloy it also counts how the atoms share the space.", "Our own script averages the atoms' charges, and gives any maximum of the density on a bond between two like atoms of a non-metal or metalloid to those atoms.", "Electrons between the atoms, as in an electride, count as an atom's unless the density has a maximum there."], "structure": {"cell": {"a": 4.34, "c": 9.771}, "sites": [["La", "2a", 0, 0, 0], ["Cu", "4d", 0, 0.5, 0.25], ["Ga", "4e", 0, 0, 0.3703]], "relaxed_in": "r²SCAN", "starting_structure": "a calculated one from the Alexandria database"}, "values": {"mean_charges_e": {"La": 1.53, "Cu": -0.42, "Ga": -0.34}, "mean_basin_volumes_Å3": {"La": 22.1, "Cu": 16.3, "Ga": 18.6}}, "ground_state": {"method": "r²SCAN", "program": "our DFT code", "energy_above_hull_meV_per_atom": 15, "magnetic_order": "none"}, "run_times": {"this_property": ["Our DFT code, r²SCAN single point with Bader charges (5 atoms, 972 k-points): 16 s on 4 vCPUs (AMD EPYC)."]}}